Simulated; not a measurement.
{"formula": "BaCuBS3", "space_group": "C2/m", "property": "band gap under pressure", "method": {"name": "r²SCAN, from cells of slightly less and more volume with the shape and atoms relaxed, at 0 K", "program": "dft", "known_error": "In our tests of r²SCAN on nine mostly stiff crystals without moments, the gap's dE/d ln V was on average 1.0 eV from the measured one and its dE/dP 7 meV per GPa, though a soft crystal's error per GPa can be many times that."}, "notes": ["The remaining notes are on the crystal's structure and ground state.", "r²SCAN puts Cu's and Ag's filled d levels too high, so such a compound's gap is typically 0.6 to 1.1 eV too narrow, and can close."], "structure": {"cell": {"a": 11.604, "b": 6.554, "c": 7.666, "beta": 114.52}, "sites": [["Ba", "4i", 0.199, 0, 0.7163], ["Cu", "4g", 0, 0.2028, 0], ["B", "4i", 0.4609, 0, 0.2524], ["S", "4i", 0.2924, 0, 0.1748], ["S", "8j", 0.0528, 0.2594, 0.2999]], "relaxed_in": "r²SCAN", "starting_structure": "a calculated one from the Alexandria database"}, "values": {"gap_slope_with_pressure_meV_per_GPa": -67.0, "gap_slope_with_log_volume_eV": 2.08, "least_direct_gap_slope_with_log_volume_eV": 1.36, "hydrostatic_bulk_modulus_GPa": 31.0}, "ground_state": {"method": "r²SCAN", "program": "dft", "energy_above_hull_meV_per_atom": 44, "band_gap_eV": 1.31, "magnetic_order": "none"}, "notes_on_the_results": {"notes": ["With 2% less and more volume (steps of 0.02 in ln V), and the shape and atoms relaxed, the pressure changes by +0.64 and −0.60 GPa, which is a bulk modulus of 31.0 GPa. Each 1% of volume changes a by 0.45%, b by 0.14% and c by 0.18%, and the angles too.", "The r²SCAN gap changes by −42 meV when squeezed and by +41 meV when stretched, so dE/d ln V is 2.08 eV and dE/dP is −67.0 meV per GPa.", "The least direct gap changes by −28 meV when squeezed and by +26 meV when stretched, so its dE/d ln V is 1.36 eV and its dE/dP is −43.7 meV per GPa."]}, "run_times": {"this_property": ["r²SCAN relaxation in a fixed cell, 9 runs (12 atoms, 144 k-points): from 14 s (5 steps) to 22 s (6 steps) on 16 vCPUs (AMD EPYC), summing to 2.6 min.", "r²SCAN single point with band energies, 3 runs (12 atoms, 36 k-points, bands at 53 k-points): 17 to 18 s each on 4 vCPUs (AMD EPYC), summing to 53 s.", "Together these used 46 vCPU-minutes."]}}